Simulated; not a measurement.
{"formula": "Sr2SnO4", "space_group": "Cmce", "property": "point defect", "of": {"defect": "O vacancy", "site": ["O", "8f", 0, 0.1628, 0.0466]}, "method": {"name": "HSE06 supercell at one k-point, with the atoms held where r²SCAN left them after a search in PBEsol, and corrected for its size", "program": "VASP 6.6.1, with our DFT code for the band gap and the permittivities, and pydefect 0.10.1 for the correction", "known_error": "Seven anion vacancies' levels were 0.5 eV from measured ones on average."}, "notes": ["VASP then ran HSE06 on three of the defect's structures and on the perfect cell, with the atoms held. Those are the states that were stable in r²SCAN or might become so, and the hybrid hasn't tested any other charge. The valence-band top is the perfect cell's highest level, moved by r²SCAN's step from its k-point to the true top, and the gap of 4.6 eV is HSE06's by our DFT code. These values leave out spin–orbit coupling, which hardly changes the ground state's gap.", "The remaining notes are on the crystal's structure and ground state.", "The gap in r²SCAN is typically 20 to 30% too narrow, by our tests."], "caution": "Some of these results are doubtful; see the notes after them.", "values": {"host_band_gap_eV": 4.61, "stable_charges": [2, 0], "further_charges_may_be_stable": true, "transition_levels": [{"charges": "+2/0", "above_valence_band_eV": 3.06, "below_conduction_band_eV": 1.54}]}, "structure": {"cell": {"a": 5.719, "b": 12.534, "c": 5.806}, "sites": [["Sr", "8f", 0, 0.1469, 0.4873], ["Sn", "4a", 0, 0, 0], ["O", "8e", 0.25, 0.4834, 0.25], ["O", "8f", 0, 0.1628, 0.0466]], "relaxed_in": "r²SCAN", "starting_structure": "a calculated one from the Materials Project"}, "ground_state": {"method": "r²SCAN", "program": "our DFT code", "energy_above_hull_meV_per_atom": 0, "magnetic_order": "none"}, "notes_on_the_results": {"notes": ["Charges from +2 to 0 were calculated, in a supercell of 84 atoms whose images lie 11.6 Å apart. There, at one mean-value k-point, away from Γ, VASP relaxed seven defect structures with PBEsol, and then, with r²SCAN, the best at each charge that the defect held. A relaxation stops, often at its first step in the second functional, once it is predicted to gain under 4 meV more in the first or 8 meV in the second, and that gain is counted. One that runs out of steps may have up to 50 meV left. The size correction (after Kumagai and Oba) uses a static permittivity of 11 to 28 by axis. Of two sites it is on the one that is lowest at a charge of +2, by 0.36 eV in PBEsol. Its other charges were started only there, and on another site its levels may differ.", "As the Fermi level rises through the gap, the defect's charge goes from +2 to 0. (+2/0) lies 3.06 eV above the valence-band top and 1.54 eV below the conduction-band bottom. It takes more than one electron at once, but there the charge +1 lies 0.10 eV higher, so near that a negative U isn't shown. No negative state was found to be stable in the gap.", "Counting from the valence-band top, the study from r²SCAN's energies, in the same gap, has (+2/0) at 3.03 eV.", "At a charge of +2, its nearest Sn (at first 2.06 Å away) moves about 0.1 Å outwards, and its nearest Sr (at first 2.41 Å away) moves about 0.15 Å outwards. At a charge of 0, its nearest Sn (at first 2.06 Å away) moves about 0.3 Å inwards, and its nearest Sr (at first 2.41 Å away) moves about 0.05 Å outwards.", "No run was made at a negative charge, since the search stops where PBEsol shows no level of the defect's own for more electrons, so such a state isn't ruled out.", "HSE06 often makes so wide a gap too narrow, by a few tenths of an eV or, in the widest, by over 2 eV, so levels may lie further from one edge or both than is given, and one just inside the true gap may be missed.", "Another form of this crystal is 1 meV per atom lower, so this one may be unstable to a distortion that this supercell can't hold."]}, "run_times": {"this_property": ["Our DFT code, r²SCAN single point (14 atoms, 48 k-points): 7 s on 4 vCPUs (AMD EPYC).", "Our DFT code, HSE06 single point with band energies (14 atoms, 36 k-points, bands at 1 k-point): 25 s on 16 vCPUs (AMD EPYC).", "Our DFT code, r²SCAN single point with band energies (14 atoms, 90 k-points, bands at 4 k-points): 12 s on 4 vCPUs (AMD EPYC).", "Our DFT code, r²SCAN DFPT Γ-point phonons, permittivity and Born charges with their ground state (14 atoms, 48 k-points, further k-points of its own for the field's response): 28 s on 16 vCPUs (AMD EPYC).", "pydefect, finite-size charge corrections, 9 runs: 2 to 3 s each on 4 vCPUs, summing to 21 s.", "Its runs, timed or not, include those on the perfect crystal, and the semilocal search for the defect's structures."]}}